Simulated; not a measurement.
{"what": "Modifying a surface, as before an etch: added I, on bare Cu(111)", "coverage": "4 I atoms in the cell, which is 6.1 per nm², or 1/3 for each (1×1) cell of the unreconstructed face", "series": "The coverage changes, through 1, 3, 4, 6 and 9 in the cell.", "method": "Plane-wave PAW DFT in our DFT code, with a smooth cutoff centred on 570 eV, a shifted 4×4 mesh, a dipole correction, and Gaussian smearing of 0.2 eV, extrapolated to zero. Slabs and gases were relaxed in r²SCAN+rVV10. RPBE and rev-vdW-DF2 are single points on the r²SCAN+rVV10 structures and lattice, and of those only rev-vdW-DF2 has dispersion. The cell keeps the untreated lattice, so a modified layer can be strained. Energies have no zero-point, thermal or spin–orbit terms, and none is a barrier. Each slab's energy had a search for lower electronic states, spin-polarised ones included. Each gas is the lowest of a few shapes, in each functional's own lowest spin, which needn't be the measured ground state.", "starting_surface": "Cu₆₀, over 65.9 Å². The slab was cut from the bulk crystal, with 5 atomic layers. The lowest 2 are held at the bulk's places.", "search": "Basin hopping with short anneals, on the learned potentials PET-MAD-XS and PET-MAD-S (1.6), which have no spin, tried 10,826 structures, with the added atoms on the surface, in its bonds and beneath it. The lowest structures with other added elements were also tried here, first on a learned potential. The surface's own atoms could move, but none was added or lost. A structure didn't count if a molecule had come off, if two like added atoms had bonded, if one lay among the held atoms, or if it stood over 6 Å above the starting top. DFT calculated 8 of them and relaxed 3, with PET-MAD-S choosing the optimiser's steps. DFT ranked them without spin, apart from the few that had a search for lower states, and then tried 2 of the others again with spin. The lowest in this cell needn't be the real surface's form, nor one that it can reach.", "known_errors": "This kind's check against measurements passed for structures, and missed for energies and levels. In r²SCAN+rVV10, 25 bond lengths of adatoms on metals, Si and Ge were off by a mean 1.3% (0.03 Å), and the commonest site was right in all 30 layers, though for I on Ni(100) the lowest structure was a rebuilt one, and not the measured overlayer. It overbound H, O, Cl and I on metals by a mean 12% of the bond to the free atom (0.41 eV in 14 cases, against a mark of 8%), and by 28% in the four with a halogen. On those 14, rev-vdW-DF2 erred by 12% and RPBE by 5%. They take the lowest calculated coverage, which can be below the measured one. In r²SCAN+rVV10, eight changes of a work function, ionisation energy or electron affinity were off by a mean 38% (0.51 eV, against a mark of 25%), and 11 of 12 measured signs were right. The largest error was 87% (2.6 eV), for O on diamond, where the search found a rebuilt layer that the real surface needn't have. Against nine measured enthalpies of reactions among main-group gases, the bare electronic energies were off by a mean 2% (0.16 eV) in r²SCAN+rVV10, 8% in RPBE, 5% in rev-vdW-DF2 and 2% in HSE06. Against four of tungsten's fluorides, which also lack spin–orbit coupling, r²SCAN+rVV10 overbound by a mean 7% (0.9 eV). Removal energies haven't been checked against measurements, and aren't etch rates. They can jump by several eV between coverages, with how well the hole heals. Of about 1,600 whose remaining atoms another calculation also reached, a fifth were over 10% lower with the rest in its lowest known form. RPBE's removal energies can be far below the others'. In one test each on Si, TiN and HfO₂, relaxing the slabs in RPBE at its own volume raised them by 1, 5 and 19% (up to 0.65 eV), which closed under a fifth of that difference. A second search, twice as hard and from another seed, ended over 0.05 eV a cell above or below the first in 3 of 78 plain overlayers, and in 33 of 76 rebuilt layers. Those 33 differed by a median 3% of the mean reaction energy (0.04 eV), and four by over 10%. On the same structures and one k-point, VASP differed from our DFT code by a mean 0.7% in both 173 reaction energies (0.01 eV) and 100 removal energies (0.03 eV).", "lowest_structure_in_r²SCAN+rVV10": "The added atoms lie on the surface, and break none of its back bonds.", "reaction_energies_eV (negative is downhill)": [{"reaction": "1/2 I₂(g) → I(surface)", "mean_from_the_starting_surface": {"r²SCAN+rVV10": -2.07, "RPBE": -1.11, "rev-vdW-DF2": -1.73}, "methods_on_its_sign": "they agree", "mean_from_3_to_4_in_the_cell": {"r²SCAN+rVV10": -2.06, "RPBE": -1.0, "rev-vdW-DF2": -1.74}}, {"reaction": "I(g) → I(surface)", "mean_from_the_starting_surface": {"r²SCAN+rVV10": -3.11, "RPBE": -2.1, "rev-vdW-DF2": -2.84}, "methods_on_its_sign": "they agree"}, {"reaction": "HI(g) → I(surface) + 1/2 H₂(g)", "mean_from_the_starting_surface": {"r²SCAN+rVV10": -2.02, "RPBE": -1.07, "rev-vdW-DF2": -1.72}, "methods_on_its_sign": "they agree"}], "taking_off_an_atom": {"about": "The energy to take one atom of the surface into the gas, alone or with ligands from within 5 Å. PET-MAD-S ranked up to 12 unlike atoms that have enough within that reach, mostly with only their own and the nearest others, and DFT relaxed what the easiest of those left behind. That had no further search, so each value is an upper bound on its reaction's energy in this cell. A lone atom was taken from a modified site. Bonds and moves are net changes, since a like atom can drop into the hole. Only these products were tried.", "from_this_surface": [{"leaves_as": "Cu(g)", "its_unpaired_electrons_in_r²SCAN+rVV10": 1, "energy_eV": {"r²SCAN+rVV10": 4.75, "RPBE": 3.38, "rev-vdW-DF2": 4.09}, "methods_on_the_sign": "they agree", "bonds_cut": {"Cu–Cu": 9, "Cu–I": 1}, "atoms_tried": 1, "largest_move_of_the_rest_Å": 0.45}, {"leaves_as": "CuI(g)", "its_unpaired_electrons_in_r²SCAN+rVV10": 0, "energy_eV": {"r²SCAN+rVV10": 4.79, "RPBE": 2.62, "rev-vdW-DF2": 4.0}, "methods_on_the_sign": "they agree", "bonds_cut": {"Cu–Cu": 9, "Cu–I": 2}, "its_ligands": "It had 1 of its 1 ligand already.", "atoms_tried": 1, "largest_move_of_the_rest_Å": 0.17, "with_the_rest_in_its_lowest_known_form": {"about": "Another calculation reached a lower structure of the remaining atoms, by taking Cu off the surface with added I (3 in the cell). Getting there from this one may take several hops, which weren't calculated.", "energy_eV": {"r²SCAN+rVV10": 4.65, "RPBE": 2.53, "rev-vdW-DF2": 3.88}}}, {"leaves_as": "CuI₂(g)", "its_unpaired_electrons_in_r²SCAN+rVV10": 1, "energy_eV": {"r²SCAN+rVV10": 5.61, "RPBE": 2.76, "rev-vdW-DF2": 4.7}, "methods_on_the_sign": "they agree", "bonds_cut": {"Cu–Cu": 9, "Cu–I": 5}, "its_ligands": "It had 1 of its 2 ligands, and took 1 from other atoms.", "atoms_tried": 1, "largest_move_of_the_rest_Å": 0.19}], "from_the_starting_surface": [{"leaves_as": "Cu(g)", "its_unpaired_electrons_in_r²SCAN+rVV10": 1, "energy_eV": {"r²SCAN+rVV10": 5.08, "RPBE": 3.77, "rev-vdW-DF2": 4.41}, "methods_on_the_sign": "they agree", "bonds_cut": {"Cu–Cu": 9}, "atoms_tried": 1, "largest_move_of_the_rest_Å": 0.04}]}, "the_modified_layer": {"about": "All in r²SCAN+rVV10, as means over each group. For the surface's own atoms, two numbers are the values before and after the modification. Bonds are judged by distance. A back bond joins two of the starting surface's atoms, other than H and terminal groups, and counts as broken once it's 25% longer or another atom has gone into it. ICOHP (more negative for a stronger covalent bond, and not a bond energy) and the bond order ICOBI come from our DFT code's own, still provisional projection, and compare only between bonds of the same elements. Bader's charges are left out where their basins are in doubt. Löwdin's depend on the projection, and show only trends.", "added_atoms": [{"atoms": "4 I, bonded to 3 Cu, in an hcp hollow", "height_over_those_Å": 2.2, "Bader_charge_e": -0.29, "Löwdin_charge_e": -0.32, "I–Cu": {"length_Å": 2.645, "ICOHP_eV": -1.16, "ICOBI": 0.19}}], "lowest_and_highest_added_atom_over_the_starting_top_Å": [2.2, 2.21], "mean_distance_to_the_nearest_like_added_atom_Å": {"I": 4.36}, "the_surface's_atoms": [{"atoms": "12 Cu, bonded to 1 I of the added atoms", "rise_Å": 0.0, "Bader_charge_e": [-0.03, 0.08], "change_of_Löwdin_charge_e": 0.12, "back_bonds_an_atom": {"before": 9.0, "kept": 9.0}, "kept_back_bonds": {"to": "Cu", "length_Å": [2.513, 2.512], "ICOHP_eV": [-0.86, -0.84], "ICOBI": [0.123, 0.114]}}], "broken_back_bonds_in_the_cell": 0}, "levels_eV": {"work_function_before_and_after": {"r²SCAN+rVV10": [4.95, 4.72], "RPBE": [4.66, 4.46], "rev-vdW-DF2": [5.06, 4.78]}, "its_change": {"r²SCAN+rVV10": -0.23, "RPBE": -0.2, "rev-vdW-DF2": -0.28}}, "other_structures": {"others_that_r²SCAN+rVV10_relaxed_to_within_0.01_to_0.2_eV_a_cell": 2, "some_with_other_sites_or_bonds (which needn't be the next lowest)": [{"r²SCAN+rVV10_energy_above_this_one_eV_a_cell": 0.04, "added_atoms": "4 I bonded to 3 Cu, in an fcc hollow. Broken bonds of the surface's own: 0."}, {"r²SCAN+rVV10_energy_above_this_one_eV_a_cell": 0.15, "added_atoms": "4 I bonded to 3 Cu. Broken bonds of the surface's own: 12. New ones: 12."}]}, "structure": {"about": "Relaxed in r²SCAN+rVV10, in Cartesian Å, and without its 36 deepest atoms.", "cell": [[8.721, 0.0, 0.0], [-4.36, 7.553, 0.0], [0.0, 0.0, 28.0]], "added": ["I -1.46 5.03 12.40", "I 0.72 1.25 12.40", "I 2.90 5.03 12.40", "I 5.08 1.25 12.40"], "others": ["Cu 3.63 6.30 10.20", "Cu 1.45 2.52 10.20", "Cu -0.73 6.30 10.20", "Cu 5.82 2.52 10.20", "Cu 5.80 5.03 10.20", "Cu -0.73 3.76 10.20", "Cu 3.64 3.76 10.20", "Cu -2.91 7.54 10.20", "Cu 1.44 5.03 10.20", "Cu 1.46 7.54 10.20", "Cu 3.62 1.25 10.20", "Cu 7.98 1.25 10.20", "Cu 5.08 6.29 8.17", "Cu 2.90 2.51 8.17", "Cu 5.08 3.77 8.17", "Cu 7.26 2.51 8.17", "Cu -1.46 7.55 8.17", "Cu 0.72 3.77 8.17", "Cu 0.72 6.29 8.17", "Cu 2.90 7.55 8.17", "Cu -1.46 5.03 8.14", "Cu 2.90 5.03 8.14", "Cu 0.72 1.25 8.14", "Cu 5.08 1.25 8.14"]}, "run_times": ["r²SCAN+rVV10 relaxation of the starting surface in our DFT code, with other functionals' single points (60 atoms): 831 s on 16 vCPUs (AMD EPYC).", "r²SCAN+rVV10 relaxations of a gas in our DFT code, with other functionals' single points, 7 runs (1 to 3 atoms): 29 to 1,173 s each on 8 vCPUs (AMD EPYC).", "relaxations with the treatment undone, on the learned potential PET-MAD-S (1.6): 21 s on 32 vCPUs (Intel Xeon 6975P-C).", "r²SCAN+rVV10 relaxations of the surfaces that products leave behind, in our DFT code, with other functionals' single points, 2 runs (59 to 61 atoms): 465 to 2,286 s each on 32 vCPUs (AMD EPYC, Intel Xeon).", "basin hopping on the learned potentials PET-MAD-XS and PET-MAD-S (1.6), 2 runs (64 atoms): 598 to 658 s each on 16 vCPUs (AMD EPYC).", "r²SCAN+rVV10 relaxations of a coverage's candidates in our DFT code, with other functionals' single points, 2 runs (64 atoms): 1,335 to 1,741 s each on 32 vCPUs (AMD EPYC, Intel Xeon).", "relaxations with a learned potential, and not DFT (64 atoms): 1 s on one shared H100."]}